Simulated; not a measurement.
{"material": "Nb₃Sb on 6H-SiC(0001)", "family": "contacts to silicon carbide", "design": {"semiconductor": "6H-SiC", "face": "(0001)", "contact": "Nb3Sb"}, "name": "Nb₃Sb on 6H-SiC(0001)", "semiconductor": "6H-SiC", "semiconductor_face": "(0001)", "contact": "Nb3Sb", "contact_structure": "relaxed from COD 1538942", "contact_space_group": "Pm-3n", "spin": "none, so any magnetic order is left out", "terminating_element": null, "segregated_element": null, "method": "Periodic cells of alternating semiconductor and contact, each with two interfaces and its own orientation of the contact, which takes the strain. The learned potential PET-MAD chose each cell's endings and arrangement. Our DFT code then relaxed all but the semiconductor's middle in r²SCAN (PAW, 480 eV). A barrier joins r²SCAN's Fermi level to the bulk's HSE06 band edges through the electrostatic potential in that middle, with spin–orbit coupling in the valence edge. It is the named face's, and the interface energy is the mean of that face's and the opposite one's. The interface energy is against the bulk semiconductor and the strained contact, whose strain energy is the learned potential's, at the chemical potentials given, which are in the middle of any range that is left free, and against the pure element for any added atoms. That with no reservoir has each cell at the potentials that favour it least, of those that the two crystals allow. A relaxation has settled once its forces are under 0.12 eV/Å and the next step promises under 0.03 eV, or once they are under 0.35 eV/Å and two steps have gained under 0.03 eV.", "check_against_measurements": {"summary": "This method failed its comparison with measurements on such contacts. Against 8 published barriers of cleanly laid or reacted contacts on bare 6H-SiC, it was 0.39 eV off (root mean square), and 0.18 eV too high on average. Seven more, on oxygen-covered 3C-SiC, were 0.71 eV too low. Over all 15, the difference between two contacts was 0.51 eV off, which is worse than the 0.41 eV of predicting none, and had the right sign in only 12 of 23 pairs that differ by 0.2 eV or more. Most compounds, and interface energies, are unchecked. The calculated gaps are 0.11 to 0.14 eV under the measured ones in Hara's thesis (Kyoto University). So these values are this method's, and aren't known to be a real contact's.", "properties": {}}, "notes": ["with one cell, the barrier is that of the arrangement found, and another search could give a different one", "on this polar face the barrier is rough, as the potential's slope in the semiconductor's middle is followed in a straight line to the face", "every interface is clean and at 0 K; the search lets the outer 3 to 4 Å of each crystal mix, which for a reactive metal can take up most or all of the contact, as that may be only 11 Å thick", "the search is short and can miss the lowest arrangement, and the barriers have no image lowering or band bending", "the k-mesh is shifted to leave out the zone's centre, so states at a band's very edge aren't sampled; a negative barrier means that the Fermi level lies in the band, and its size is rough", "VASP supplied the band edges' small steps from the k-mesh to the true extrema, and the spin–orbit shift", "the search could add or remove outer atoms, so the element that meets the contact needn't be the one that usually ends this face"], "electron_barrier_eV": 0.76, "hole_barrier_eV": 2.15, "hse06_band_gap_eV": 2.91, "interface_energy_J_per_m2": 1.92, "interface_energy_with_no_reservoir_J_per_m2": 2.4, "values_are": "means over the cells", "cells_without_a_result": 0, "barrier_standard_error_eV": 0.27, "barrier_standard_error_is": "from the 0.27 eV by which such a contact's cells usually scatter", "chemical_potentials_against_the_elements_eV": {"Si": -0.36, "C": -0.36, "Nb": -0.24, "Sb": -0.73}, "cells": [{"contact_face": "(210)", "contact_strains_percent": [4.2, 0.9], "area_angstrom2": 65.6, "formula": "C64Nb36Sb11Si73", "electron_barrier_eV": 0.76, "hole_barrier_eV": 2.15, "interface_energy_J_per_m2": 1.92, "rough_electron_barrier_at_the_opposite_face_eV": 1.22, "k_mesh": [6, 2, 1], "largest_force_eV_per_angstrom": 0.164, "relaxation_settled": true, "thickest_mixed_layer_angstrom": 0.0, "contact_atoms": 47, "contact_atoms_over_3.6_angstrom_from_the_semiconductors": 30, "structure_from_the_learned_potential": {"lattice_angstrom": [[0.0, 5.329, 0.0], [-12.307, 0.0, 0.0], [-0.437, -0.01, 36.139]], "species": ["Nb", "Nb", "Nb", "Nb", "Sb", "Nb", "Sb", "Nb", "Sb", "Nb", "Nb", "Nb", "Nb", "Nb", "Si", "Si", "Si", "Si", "Si", "Si", "Si", "Si", "Si", "C", "C", "C", "C", "C", "C", "C", "C", "Si", "Si", "Si", "Si", "Si", "Si", "Si", "Si", "C", "C", "C", "C", "C", "C", "C", "C", "Si", "Si", "Si", "Si", "Si", "Si", "Si", "Si", "C", "C", "C", "C", "C", "C", "C", "C", "Si", "Si", "Si", "Si", "Si", "Si", "Si", "Si", "C", "C", "C", "C", "C", "C", "C", "C", "Si", "Si", "Si", "Si", "Si", "Si", "Si", "Si", "C", "C", "C", "C", "C", "C", "C", "C", "Si", "Si", "Si", "Si", "Si", "Si", "Si", "Si", "C", "C", "C", "C", "C", "C", "C", "C", "Si", "Si", "Si", "Si", "Si", "Si", "Si", "Si", "C", "C", "C", "C", "C", "C", "C", "C", "Si", "Si", "Si", "Si", "Si", "Si", "Si", "Si", "C", "C", "C", "C", "C", "C", "C", "C", "Si", "Si", "Si", "Si", "Si", "Si", "Si", "Si", "Nb", "Nb", "Nb", "Nb", "Nb", "Sb", "Nb", "Sb", "Nb", "Sb", "Nb", "Nb", "Nb", "Nb", "Nb", "Sb", "Nb", "Nb", "Nb", "Nb", "Sb", "Nb", "Nb", "Sb", "Nb", "Nb", "Nb", "Nb", "Sb", "Nb", "Nb", "Sb", "Nb"], "cartesian_positions_angstrom": [[-9.338, 3.587, -14.336], [-0.285, 2.233, -14.273], [-9.357, 0.893, -14.301], [-6.328, 2.192, -14.185], [-3.288, 2.163, -14.244], [-2.026, 4.856, -13.741], [-6.89, 4.846, -13.084], [-12.006, 4.977, -12.353], [-10.706, 2.343, -12.208], [-4.384, 3.45, -11.901], [-4.525, 0.798, -11.841], [-7.769, 2.208, -11.71], [-1.51, 2.303, -11.668], [-9.27, 4.933, -11.485], [-2.258, 5.014, -11.239], [-5.981, 2.031, -9.854], [-3.229, 1.937, -9.848], [-9.526, 1.63, -9.718], [-7.51, 4.298, -9.726], [-5.127, 4.565, -9.732], [-12.055, 1.768, -9.68], [-0.914, 4.013, -9.683], [-10.922, 4.65, -9.64], [-3.094, 1.801, -7.951], [-6.14, 1.8, -7.928], [-1.485, 4.403, -7.902], [-4.641, 4.475, -7.896], [-9.243, 1.762, -7.847], [-7.709, 4.423, -7.84], [-0.004, 1.753, -7.798], [-10.766, 4.446, -7.778], [-3.069, 5.325, -7.345], [-7.695, 2.653, -7.258], [-4.625, 2.688, -7.262], [-6.169, 0.022, -7.244], [-1.544, 2.644, -7.237], [-9.223, 5.318, -7.208], [-10.77, 2.657, -7.191], [-12.305, 5.32, -7.174], [-9.226, -0.002, -5.325], [-10.768, 2.661, -5.317], [-6.156, 5.342, -5.353], [-7.689, 2.658, -5.357], [-3.07, 5.331, -5.409], [-4.615, 2.67, -5.369], [-0.008, -0.006, -5.309], [-1.55, 2.659, -5.348], [-10.766, 4.439, -4.7], [-0.006, 1.775, -4.704], [-7.687, 4.439, -4.717], [-9.225, 1.774, -4.708], [-4.61, 4.45, -4.736], [-6.152, 1.781, -4.719], [-1.55, 4.438, -4.719], [-3.082, 1.771, -4.73], [-10.768, 4.441, -2.831], [0.0, 1.776, -2.831], [-7.692, 4.441, -2.831], [-9.23, 1.776, -2.831], [-4.615, 4.441, -2.831], [-6.153, 1.776, -2.831], [-1.538, 4.441, -2.831], [-3.077, 1.776, -2.831], [0.0, 3.553, -2.204], [-1.538, 0.888, -2.204], [-9.23, 3.553, -2.204], [-10.768, 0.888, -2.204], [-6.153, 3.553, -2.204], [-7.692, 0.888, -2.204], [-3.077, 3.553, -2.204], [-4.615, 0.888, -2.204], [0.0, 3.553, -0.317], [-1.538, 0.888, -0.317], [-9.23, 3.553, -0.317], [-10.768, 0.888, -0.317], [-6.153, 3.553, -0.317], [-7.692, 0.888, -0.317], [-3.077, 3.553, -0.317], [-4.615, 0.888, -0.317], [-9.23, 0.0, 0.314], [-10.768, 2.664, 0.314], [-6.153, 5.329, 0.314], [-7.692, 2.664, 0.314], [-3.077, 5.329, 0.314], [-4.615, 2.664, 0.314], [0.0, 0.0, 0.314], [-1.538, 2.664, 0.314], [-9.23, 0.0, 2.206], [-10.768, 2.664, 2.206], [-6.153, 5.329, 2.206], [-7.692, 2.664, 2.206], [-3.077, 5.329, 2.206], [-4.615, 2.664, 2.206], [0.0, 0.0, 2.206], [-1.538, 2.664, 2.206], [0.0, 3.553, 2.831], [-1.538, 0.888, 2.831], [-9.23, 3.553, 2.831], [-10.768, 0.888, 2.831], [-6.153, 3.553, 2.831], [-7.692, 0.888, 2.831], [-3.077, 3.553, 2.831], [-4.615, 0.888, 2.831], [-0.002, 3.552, 4.72], [-1.542, 0.889, 4.724], [-9.227, 3.557, 4.719], [-10.767, 0.892, 4.719], [-6.15, 3.55, 4.726], [-7.686, 0.888, 4.725], [-3.08, 3.554, 4.727], [-4.618, 0.888, 4.73], [-10.77, 4.443, 5.331], [-0.003, 1.774, 5.34], [-7.685, 4.438, 5.344], [-9.224, 1.781, 5.335], [-4.618, 4.441, 5.355], [-6.153, 1.778, 5.359], [-1.541, 4.44, 5.344], [-3.082, 1.778, 5.348], [-10.768, 4.438, 7.217], [-9.221, 1.782, 7.224], [-0.004, 1.768, 7.235], [-7.681, 4.439, 7.24], [-1.54, 4.436, 7.243], [-3.086, 1.783, 7.247], [-4.62, 4.449, 7.26], [-6.153, 1.784, 7.273], [-9.224, 5.329, 7.818], [-10.764, 2.66, 7.833], [-12.301, 5.316, 7.855], [-1.545, 2.657, 7.86], [-3.075, 0.009, 7.87], [-7.699, 2.673, 7.884], [-4.611, 2.679, 7.893], [-6.16, 0.006, 7.893], [-9.216, 5.33, 9.689], [-10.757, 2.65, 9.723], [-12.294, 5.299, 9.753], [-3.071, 0.017, 9.767], [-1.557, 2.645, 9.759], [-6.168, 0.028, 9.807], [-7.706, 2.688, 9.811], [-4.607, 2.699, 9.811], [-12.298, 1.77, 10.319], [-10.7, 4.42, 10.353], [-9.254, 1.734, 10.377], [-1.562, 4.417, 10.372], [-6.147, 1.824, 10.391], [-4.596, 4.498, 10.402], [-3.086, 1.764, 10.448], [-7.737, 4.477, 10.449], [-12.282, 5.213, 12.22], [-1.472, 2.574, 12.374], [-6.097, 0.114, 12.379], [-7.806, 2.552, 12.416], [-4.598, 2.893, 12.431], [-10.867, 2.434, 12.897], [-9.606, 5.045, 13.01], [-2.488, 5.017, 13.713], [-7.378, 4.7, 14.538], [-6.015, 2.02, 14.843], [-2.93, 2.307, 14.853], [-12.257, 0.979, 14.968], [-9.032, 2.197, 14.96], [-0.032, 3.676, 14.994], [-4.86, 4.714, 15.433], [-9.855, 4.899, 16.074], [-2.423, 4.888, 16.656], [-10.441, 2.231, 17.237], [-7.311, 3.505, 17.214], [-7.34, 0.839, 17.23], [-1.213, 2.234, 17.273], [-4.236, 2.195, 17.197], [-12.268, 4.9, 17.825], [-4.882, 4.854, 18.381], [-9.826, 4.869, 19.016], [-5.546, 2.19, 19.574], [-2.445, 3.551, 19.583], [-2.446, 0.87, 19.572], [-8.558, 2.195, 19.538], [-11.65, 2.224, 19.593], [-7.347, 4.857, 20.135], [-12.277, 4.89, 20.773], [-4.941, 4.817, 21.322]]}, "structure_relaxed_in_r2scan": {"lattice_angstrom": [[0.0, 5.329, 0.0], [-12.307, 0.0, 0.0], [-0.511, -0.147, 36.148]], "species": ["Nb", "Nb", "Nb", "Nb", "Sb", "Nb", "Sb", "Nb", "Sb", "Nb", "Nb", "Nb", "Nb", "Nb", "Si", "Si", "Si", "Si", "Si", "Si", "Si", "Si", "Si", "C", "C", "C", "C", "C", "C", "C", "C", "Si", "Si", "Si", "Si", "Si", "Si", "Si", "Si", "C", "C", "C", "C", "C", "C", "C", "C", "Si", "Si", "Si", "Si", "Si", "Si", "Si", "Si", "C", "C", "C", "C", "C", "C", "C", "C", "Si", "Si", "Si", "Si", "Si", "Si", "Si", "Si", "C", "C", "C", "C", "C", "C", "C", "C", "Si", "Si", "Si", "Si", "Si", "Si", "Si", "Si", "C", "C", "C", "C", "C", "C", "C", "C", "Si", "Si", "Si", "Si", "Si", "Si", "Si", "Si", "C", "C", "C", "C", "C", "C", "C", "C", "Si", "Si", "Si", "Si", "Si", "Si", "Si", "Si", "C", "C", "C", "C", "C", "C", "C", "C", "Si", "Si", "Si", "Si", "Si", "Si", "Si", "Si", "C", "C", "C", "C", "C", "C", "C", "C", "Si", "Si", "Si", "Si", "Si", "Si", "Si", "Si", "Nb", "Nb", "Nb", "Nb", "Nb", "Sb", "Nb", "Sb", "Nb", "Sb", "Nb", "Nb", "Nb", "Nb", "Nb", "Sb", "Nb", "Nb", "Nb", "Nb", "Sb", "Nb", "Nb", "Sb", "Nb", "Nb", "Nb", "Nb", "Sb", "Nb", "Nb", "Sb", "Nb"], "cartesian_positions_angstrom": [[-9.307, 3.741, -14.372], [-0.263, 2.386, -14.279], [-9.325, 1.045, -14.322], [-6.286, 2.336, -14.186], [-3.248, 2.314, -14.262], [-1.956, 5.014, -13.756], [-6.879, 4.996, -13.09], [-11.937, 5.118, -12.427], [-10.641, 2.488, -12.272], [-4.38, 3.61, -11.915], [-4.51, 0.955, -11.851], [-7.709, 2.447, -11.681], [-1.47, 2.442, -11.68], [-9.291, 5.116, -11.473], [-2.219, 5.164, -11.276], [-6.216, 1.566, -9.811], [-3.173, 1.988, -9.883], [-9.451, 1.756, -9.703], [-7.55, 4.401, -9.704], [-5.134, 4.654, -9.761], [-12.013, 1.98, -9.704], [-0.903, 4.153, -9.7], [-10.837, 4.392, -9.632], [-3.087, 1.811, -7.975], [-6.168, 1.762, -7.908], [-1.485, 4.425, -7.9], [-4.653, 4.472, -7.916], [-9.238, 1.776, -7.827], [-7.704, 4.425, -7.814], [0.018, 1.77, -7.828], [-10.753, 4.448, -7.764], [-3.076, 5.336, -7.365], [-7.693, 2.657, -7.241], [-4.636, 2.678, -7.307], [-6.168, 0.006, -7.208], [-1.536, 2.655, -7.26], [-9.219, 5.326, -7.204], [-10.762, 2.666, -7.169], [-12.291, 5.335, -7.195], [-9.225, 0.0, -5.316], [-10.766, 2.661, -5.299], [-6.155, 5.332, -5.327], [-7.688, 2.655, -5.34], [-3.071, 5.33, -5.414], [-4.618, 2.668, -5.386], [-0.004, 0.002, -5.317], [-1.548, 2.659, -5.358], [-10.766, 4.444, -4.705], [-0.008, 1.778, -4.709], [-7.689, 4.435, -4.713], [-9.222, 1.772, -4.705], [-4.607, 4.443, -4.742], [-6.15, 1.78, -4.722], [-1.548, 4.441, -4.732], [-3.085, 1.771, -4.744], [-10.768, 4.441, -2.831], [0.0, 1.776, -2.831], [-7.692, 4.441, -2.831], [-9.23, 1.776, -2.831], [-4.615, 4.441, -2.831], [-6.153, 1.776, -2.831], [-1.538, 4.441, -2.831], [-3.077, 1.776, -2.831], [0.0, 3.553, -2.204], [-1.538, 0.888, -2.204], [-9.23, 3.553, -2.204], [-10.768, 0.888, -2.204], [-6.153, 3.553, -2.204], [-7.692, 0.888, -2.204], [-3.077, 3.553, -2.204], [-4.615, 0.888, -2.204], [0.0, 3.553, -0.317], [-1.538, 0.888, -0.317], [-9.23, 3.553, -0.317], [-10.768, 0.888, -0.317], [-6.153, 3.553, -0.317], [-7.692, 0.888, -0.317], [-3.077, 3.553, -0.317], [-4.615, 0.888, -0.317], [-9.23, 0.0, 0.314], [-10.768, 2.664, 0.314], [-6.153, 5.329, 0.314], [-7.692, 2.664, 0.314], [-3.077, 5.329, 0.314], [-4.615, 2.664, 0.314], [0.0, 0.0, 0.314], [-1.538, 2.664, 0.314], [-9.23, 0.0, 2.206], [-10.768, 2.664, 2.206], [-6.153, 5.329, 2.206], [-7.692, 2.664, 2.206], [-3.077, 5.329, 2.206], [-4.615, 2.664, 2.206], [0.0, 0.0, 2.206], [-1.538, 2.664, 2.206], [0.0, 3.553, 2.831], [-1.538, 0.888, 2.831], [-9.23, 3.553, 2.831], [-10.768, 0.888, 2.831], [-6.153, 3.553, 2.831], [-7.692, 0.888, 2.831], [-3.077, 3.553, 2.831], [-4.615, 0.888, 2.831], [-0.002, 3.551, 4.718], [-1.543, 0.887, 4.721], [-9.227, 3.556, 4.719], [-10.767, 0.89, 4.718], [-6.152, 3.551, 4.723], [-7.687, 0.888, 4.723], [-3.08, 3.555, 4.723], [-4.619, 0.889, 4.725], [-10.77, 4.442, 5.337], [-0.003, 1.772, 5.341], [-7.685, 4.439, 5.348], [-9.224, 1.779, 5.339], [-4.62, 4.443, 5.352], [-6.154, 1.778, 5.36], [-1.539, 4.439, 5.345], [-3.082, 1.779, 5.345], [-10.77, 4.439, 7.221], [-9.221, 1.779, 7.223], [-0.005, 1.766, 7.233], [-7.682, 4.44, 7.242], [-1.538, 4.436, 7.24], [-3.083, 1.779, 7.234], [-4.622, 4.448, 7.247], [-6.156, 1.785, 7.266], [-9.225, 5.327, 7.835], [-10.763, 2.657, 7.84], [-12.304, 5.317, 7.867], [-1.547, 2.655, 7.858], [-3.079, 0.005, 7.866], [-7.699, 2.673, 7.894], [-4.609, 2.676, 7.882], [-6.158, 0.009, 7.898], [-9.216, 5.324, 9.705], [-10.757, 2.642, 9.717], [-12.297, 5.297, 9.771], [-3.074, 0.01, 9.745], [-1.558, 2.642, 9.757], [-6.154, 0.029, 9.803], [-7.7, 2.688, 9.808], [-4.597, 2.695, 9.781], [-12.302, 1.776, 10.321], [-10.699, 4.408, 10.371], [-9.247, 1.73, 10.394], [-1.584, 4.412, 10.381], [-6.131, 1.832, 10.42], [-4.58, 4.481, 10.415], [-3.094, 1.747, 10.468], [-7.728, 4.478, 10.464], [-12.298, 5.22, 12.218], [-1.488, 2.545, 12.415], [-6.091, 0.102, 12.365], [-7.816, 2.55, 12.41], [-4.562, 2.874, 12.499], [-10.874, 2.4, 12.915], [-9.72, 5.029, 13.103], [-2.464, 4.982, 13.771], [-7.43, 4.75, 14.532], [-6.054, 2.07, 14.866], [-2.98, 2.293, 14.859], [-12.268, 0.986, 14.982], [-9.056, 2.209, 14.983], [-0.022, 3.673, 14.999], [-4.885, 4.772, 15.441], [-9.86, 4.902, 16.1], [-2.445, 4.892, 16.675], [-10.482, 2.253, 17.24], [-7.323, 3.514, 17.23], [-7.338, 0.851, 17.233], [-1.239, 2.24, 17.282], [-4.254, 2.194, 17.222], [-12.291, 4.908, 17.806], [-4.908, 4.858, 18.386], [-9.855, 4.884, 19.026], [-5.574, 2.193, 19.582], [-2.483, 3.561, 19.568], [-2.487, 0.88, 19.57], [-8.569, 2.208, 19.527], [-11.654, 2.222, 19.587], [-7.379, 4.871, 20.136], [-12.318, 4.896, 20.74], [-4.971, 4.833, 21.325]]}}], "notes_on_the_results": {"notes": ["the search could add or remove atoms at the chemical potentials given, as if from a reservoir, and the interface energy includes what that gained; had the two crystals been their only source, with pure elements left over, the same cells would give 2.40 J/m², or less if those elements reacted in turn"]}, "run_times": ["structure search with the learned potential PET-MAD (184 atoms): 715 s on 16 vCPUs (AMD EPYC).", "r²SCAN relaxation in our DFT code (184 atoms): 490 s on 16 vCPUs (AMD EPYC).", "r²SCAN single point in our DFT code (184 atoms): 532 s on 16 vCPUs (AMD EPYC)."]}